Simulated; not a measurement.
{"formula": "ScTi2O5", "space_group": "Cc", "property": "a calculation that gave no result", "of": {"calculation": "magnetocrystalline anisotropy", "settings": {"functional": "r2SCAN", "self-consistent": false}}, "method": {"name": "magnetocrystalline anisotropy, for the crystal as relaxed in r²SCAN+U (U = 1.4 eV on Ti)", "program": "dft"}, "notes": ["The remaining notes are on the crystal's structure and ground state.", "r²SCAN+U can choose the wrong magnetic order, or give one to a crystal that really has none.", "A U can give moments to a compound with one d electron that really has none, as it does the metal SrVO₃, and VO₂, whose ions really pair.", "With a U, an order of the d orbitals can distort a crystal far more than it really does."], "structure": {"cell": {"a": 10.246, "b": 5.257, "c": 7.182, "beta": 111.27}, "sites": [["Sc", "4a", 0, 0.0037, 0], ["Ti", "4a", 0.1308, 0.4928, 0.2175], ["Ti", "4a", 0.3664, 0.0014, 0.7769], ["O", "4a", 0.0739, 0.3414, 0.9331], ["O", "4a", 0.1972, 0.1568, 0.6645], ["O", "4a", 0.3073, 0.3276, 0.3299], ["O", "4a", 0.4158, 0.1449, 0.0501], ["O", "4a", 0.493, 0.2875, 0.7489]], "relaxed_in": "r²SCAN+U (U = 1.4 eV on Ti)", "starting_structure": "a calculated one from the Alexandria database"}, "ground_state": {"method": "r²SCAN+U", "program": "dft", "energy_above_hull_meV_per_atom": 18, "magnetic_order": "ferromagnetic"}, "notes_on_the_results": {"notes": ["The anisotropy is not settled, since second variation couldn't be solved, and self-consistent runs alone aren't made for an order of so low a symmetry. The finest k-mesh has 100 points, with a smearing of 0.05 eV.", "The remaining notes are on the crystal's structure and ground state.", "The crystal's relaxation began in space group C2/c with 16 atoms in the primitive cell, and didn't keep that symmetry."]}, "run_times": {"this_calculation": ["r²SCAN single point with force-theorem magnetic anisotropy, stopped by an error (16 atoms, 100 k-points, spin-polarised): 41 s on 16 vCPUs (AMD EPYC).", "r²SCAN single point (16 atoms, 100 k-points, spin-polarised): 20 s on 16 vCPUs (AMD EPYC).", "pymatgen, Ewald sums of magnetic dipoles: 1 s on 4 vCPUs (AMD EPYC).", "Together these used 16 vCPU-minutes."]}}